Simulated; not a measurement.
{"formula": "BaHf2O5", "space_group": "C2/m", "property": "point defect", "of": {"defect": "Hf vacancy", "site": ["Hf", "4i", 0.2919, 0, 0.1292]}, "method": {"name": "HSE06 supercell at one k-point, with the atoms held where r²SCAN left them after a search in PBEsol, and corrected for its size", "program": "VASP 6.6.1, with our DFT code for the band gap and the permittivities, and pydefect 0.10.1 for the correction"}, "notes": ["The remaining notes are on the crystal's structure and ground state.", "The gap in r²SCAN is typically 20 to 30% too narrow, by our tests."], "caution": "Some of these results are doubtful; see the notes after them.", "structure": {"cell": {"a": 18.239, "b": 4.098, "c": 9.808, "beta": 102.3}, "sites": [["Ba", "2a", 0, 0, 0], ["Ba", "4i", 0.1484, 0, 0.4995], ["Hf", "4i", 0.2919, 0, 0.1292], ["Hf", "4i", 0.3421, 0, 0.8177], ["Hf", "4i", 0.462, 0, 0.2918], ["O", "2d", 0, 0.5, 0.5], ["O", "4i", 0.0379, 0, 0.7226], ["O", "4i", 0.1765, 0, 0.1612], ["O", "4i", 0.2371, 0, 0.8993], ["O", "4i", 0.297, 0, 0.6213], ["O", "4i", 0.3501, 0, 0.3193], ["O", "4i", 0.3872, 0, 0.0605], ["O", "4i", 0.4489, 0, 0.8077]], "relaxed_in": "r²SCAN", "starting_structure": "a guess, made by putting other elements into another crystal's structure, and relaxing or resizing it with learned potentials"}, "values": {"stable_charges": null, "transition_levels": null}, "ground_state": {"method": "r²SCAN", "program": "our DFT code", "energy_above_hull_meV_per_atom": 93, "magnetic_order": "none"}, "notes_on_the_results": {"notes": ["Charges from +2 to −4 were calculated, in a supercell of 72 atoms whose images lie 9.8 Å apart. There, at one mean-value k-point, away from Γ, VASP relaxed 66 defect structures with PBEsol, and then, with r²SCAN, the best at each charge that the defect held. A relaxation stops, often at its first step in the second functional, once it is predicted to gain under 4 meV more in the first or 8 meV in the second, and that gain is counted. One that runs out of steps may have up to 50 meV left. The size correction (after Kumagai and Oba) uses a static permittivity of 19 to 35 by axis. Of three sites it is on the one that is lowest at a charge of −4, by 1.83 and 3.22 eV in PBEsol. Its other charges were started only there, and on another site its levels may differ.", "VASP then ran HSE06 on five of the defect's structures and on the perfect cell, with the atoms held. Those are the states that were stable in r²SCAN or might become so, and the hybrid hasn't tested any other charge. The valence-band top is the perfect cell's highest level, moved by r²SCAN's step from its k-point to the true top, and the gap of 5.1 eV is HSE06's by our DFT code. These values leave out spin–orbit coupling, which hardly changes the ground state's gap.", "Its levels in HSE06 aren't settled, since not every run finished soundly.", "Counting from the valence-band top, the study from r²SCAN's energies, in the same gap, has (0/−1) not settled; (−1/−4) at 1.64 eV. Not all of that study's levels are settled.", "These further numbers aren't settled. By HSE06's own states, at −1, −2, −3 and −4, (−1/−4) lies 1.76 eV above the valence-band top."], "on_the_method": {"known_error": "This sort of defect wasn't checked systematically, but donors' levels deeper than 0.1 eV were 0.3 eV from measured ones on average, and anion vacancies' 0.5 eV."}}, "run_times": {"this_property": ["Our DFT code, r²SCAN single point (24 atoms, 24 k-points): 13 s on 4 vCPUs (AMD EPYC).", "Our DFT code, HSE06 single point with band energies (24 atoms, 25 k-points, bands at 2 k-points): 3.7 min on 16 vCPUs (Intel Xeon).", "Our DFT code, r²SCAN single point with band energies (24 atoms, 60 k-points, bands at 4 k-points): 11 s on 16 vCPUs (AMD EPYC).", "Our DFT code, r²SCAN DFPT Γ-point phonons, permittivity and Born charges with their ground state (24 atoms, 24 k-points, further k-points of its own for the field's response): 95 s on 16 vCPUs (AMD EPYC).", "pydefect, finite-size charge corrections, 56 runs: 2 to 4 s each on 4 vCPUs, summing to 2.3 min.", "Its runs, timed or not, include those on the perfect crystal, and the semilocal search for the defect's structures."]}}